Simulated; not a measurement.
{"material": "amorphous SiO₂/largely crystalline HfO₂ with an oxide layer of 75% Te and 25% Sr", "family": "dipole layers between amorphous silica and largely crystalline hafnia", "design": {"dopant": "Sr", "codopant": "Te", "share": 75}, "added_cations_1e14_per_cm2": {"Sr": 1.81, "Te": 5.44}, "method": "Learned potentials made this structure. NEP89 quenched the two films, and PET-MAD relaxed them, and then, with every mass set to 25 u, melted the middle of the stack at 5000 K, held it at 3200 K for 4.5 ps, cooled it to 1400 K in 9 ps and then to 100 K, and relaxed it. r²SCAN at 500 eV (PAW, Γ point, dipole correction) then relaxed it for up to 12 steps, towards 0.12 eV/Å. Atoms tagged 0 stayed where the potentials put them, and those tagged 2 moved as one body. The undoped stacks' and crystalline oxides' values were calculated beforehand in the DFT code, with the same PAW files. A threshold shift is the vacuum step of a blank, which is the same stack with a layer of HfO₂, less this stack's.", "check_against_measurements": "This method missed its check: for six elements, differences between mean shifts were 0.32 V off, where 0.25 was allowed and predicting no change gives 0.44. That supports a large change's direction, and not its size. The other quantities are unchecked. Measured with Sr alone, in other stacks: the most negative of five caps of unknown dose (Kirsch et al., Applied Physics Letters, 2008), whose shifts were 0.25 to 0.6 V in size (Sivasubramani et al., VLSI Symposium 2007). No measured shift was compared for Te.", "limits": "There is no silicon channel, gate metal or fixed charge, and the layer was put at the interface by hand. The potentials have no explicit long-range electrostatics. PET-MAD's energies favour large dipoles more than r²SCAN's do, so it probably exaggerates differences between layers. The slab's free faces can set its gap. The melt's height is fixed by an assumed volume for each oxide, which the added thickness mostly repeats.", "note": "This is one small glass. Its step scatters from glass to glass by 0.6 to 1.2 V, depending on the layer, so only the mean of many is a prediction. A state's shares are as the DFT code divides it among the atoms, and another division would give other shares.", "zero_of_the_shifts": "The blank only adds HfO₂ to HfO₂, which should shift nothing, yet its vacuum step lies 0.26 ± 0.05 V from that of the stack with no layer, for an unknown cause. So the zero of these shifts is unsure by about that much, and those from the blank were mostly more negative than the measured ones.", "threshold_shift_of_all_cells_V": {"mean": -0.873, "standard_error": 0.079, "cells": 127, "mean_from_the_stack_with_no_layer": -0.61}, "r2SCAN": {"vacuum_step_hafnia_less_silica_eV": 0.161, "slab_gap_eV": 2.541, "highest_filled_state_shares": {"Si": 0.0, "O": 0.95, "Hf": 0.05, "Te": 0.0, "Sr": 0.0}, "lowest_empty_state_shares": {"Si": 0.05, "O": 0.42, "Hf": 0.0, "Te": 0.52, "Sr": 0.0}, "threshold_shift_V": -2.074, "largest_force_left_eV_per_angstrom": 0.076, "dopants": {"Sr": {"effective_coordination_number": 6.88, "oxygen_bond_angstrom": 2.602, "share_of_its_oxygens_on_Si": 0.36, "share_of_its_oxygens_on_Hf": 0.57}, "Te": {"effective_coordination_number": 3.26, "oxygen_bond_angstrom": 1.926, "share_of_its_oxygens_on_Si": 0.44, "share_of_its_oxygens_on_Hf": 0.39}}, "Si_O_Si_bridges": 42, "oxygens_on_one_Si": 12, "O_O_bonds": 0}, "structure_from_the_learned_potentials": {"cell_angstrom": [10.5, 10.5, 30.0], "elements": "Si Si O O O O Si Si O Si Si Si O O Si O O O O O Si Si Si O Si Si O O Si Si O Si O O O O O Si Si O O O O O O O O O O O Si O Si O O O Si O O O Si O O O O O O O O Si Si O O O O O O O O Hf Hf O Hf Hf O O Hf O O Hf Hf O O O Hf O O O O O O O Hf O O Hf Hf Hf Hf O O Hf Hf O O O Hf Hf O O O O O O Hf O O Hf Hf O O O O Hf O O Hf O O O Hf O Hf O Te O O O O O O Te O O O O Sr Te Te Te O O Sr O Te O", "tags": "0101000101110111110101010110000011101111000110111011010110100001100110101222221122222221122112121212111111122221122122211121221212122111112211111111111111111111111111", "positions_angstrom": [[0.085, 1.847, 6.44], [1.012, 8.204, 9.517], [5.733, 1.923, 9.103], [1.513, 3.038, 11.158], [9.48, 2.924, 5.809], [9.494, 8.159, 6.38], [8.336, 3.964, 6.436], [0.542, 9.376, 12.228], [6.788, 7.422, 6.15], [3.063, 3.231, 11.608], [6.876, 1.896, 10.276], [2.187, 1.299, 13.625], [6.843, 3.628, 5.861], [8.305, 5.677, 10.595], [5.809, 7.768, 11.088], [3.254, 4.591, 12.462], [5.758, 6.131, 11.501], [9.49, 9.899, 11.915], [8.656, 5.58, 6.331], [7.958, 1.528, 15.672], [0.212, 9.227, 6.731], [0.376, 4.161, 11.046], [4.4, 2.756, 8.708], [6.831, 3.425, 14.154], [8.275, 7.118, 6.812], [8.528, 7.182, 9.961], [1.384, 9.075, 10.835], [4.267, 8.167, 5.369], [3.259, 9.254, 6.119], [3.869, 7.798, 8.487], [1.657, 8.867, 6.008], [5.261, 3.991, 6.122], [2.994, 6.735, 14.649], [7.399, 8.077, 10.766], [1.204, 2.585, 14.05], [4.216, 2.88, 5.497], [1.282, 0.141, 12.941], [4.139, 0.347, 15.904], [5.911, 9.104, 13.84], [3.834, 3.217, 10.16], [1.594, 2.156, 5.891], [10.28, 0.24, 6.244], [2.362, 7.375, 8.915], [4.828, 7.96, 9.813], [2.739, 0.72, 15.025], [8.092, 7.309, 8.432], [8.39, 1.718, 9.703], [5.08, 10.238, 14.642], [6.719, 3.398, 11.011], [3.715, 9.208, 7.689], [8.111, 2.527, 14.342], [6.938, 0.658, 11.34], [5.203, 6.975, 6.048], [5.714, 9.382, 20.656], [8.313, 3.641, 8.016], [8.599, 1.552, 13.131], [8.122, 0.165, 12.407], [0.012, 2.103, 8.042], [10.115, 7.46, 9.985], [4.516, 6.73, 7.488], [3.172, 1.799, 6.168], [5.078, 5.465, 5.422], [3.427, 1.845, 7.779], [10.126, 2.152, 17.167], [10.039, 3.896, 9.752], [3.462, 0.288, 5.612], [4.916, 3.97, 7.734], [3.98, 9.654, 17.001], [4.567, 1.719, 16.61], [9.313, 2.744, 8.91], [0.143, 3.791, 13.768], [0.502, 9.185, 8.35], [8.222, 2.442, 20.992], [4.347, 4.196, 22.818], [1.87, 2.441, 24.576], [4.679, 5.946, 24.63], [9.929, 2.438, 24.631], [1.87, 5.943, 24.577], [8.232, 9.465, 20.969], [9.257, 5.714, 18.92], [3.236, 9.443, 23.103], [7.119, 9.444, 24.575], [5.824, 7.692, 24.205], [0.573, 4.188, 24.206], [4.347, 0.694, 22.819], [1.819, 7.693, 22.618], [0.572, 7.689, 24.205], [5.981, 8.141, 18.556], [0.858, 8.336, 18.592], [0.575, 0.689, 24.206], [8.487, 9.442, 23.103], [0.455, 2.488, 20.819], [5.112, 6.488, 16.75], [9.599, 0.69, 22.818], [4.237, 2.344, 19.388], [7.069, 7.689, 22.618], [2.963, 0.741, 19.03], [1.87, 9.441, 24.576], [0.25, 0.683, 19.104], [7.121, 5.944, 24.578], [7.566, 5.895, 17.442], [2.99, 9.516, 20.936], [6.773, 4.205, 20.461], [0.967, 5.644, 11.217], [2.843, 3.976, 18.978], [1.744, 7.755, 20.479], [1.46, 4.256, 20.479], [3.236, 5.945, 23.103], [5.822, 0.692, 24.206], [4.678, 9.442, 24.63], [7.117, 2.441, 24.575], [4.282, 9.585, 19.071], [9.547, 9.542, 19.316], [9.93, 5.94, 24.628], [1.819, 4.192, 22.62], [5.332, 4.059, 18.84], [8.486, 2.439, 23.104], [8.486, 5.94, 23.103], [4.676, 2.445, 24.631], [5.676, 6.062, 20.316], [8.241, 0.699, 19.071], [0.44, 6.124, 20.267], [9.597, 4.188, 22.819], [5.685, 2.47, 20.826], [3.236, 2.444, 23.103], [7.069, 0.691, 22.619], [2.984, 2.414, 21.005], [5.821, 4.193, 24.207], [9.537, 2.357, 19.349], [7.066, 4.194, 22.62], [8.185, 5.834, 20.852], [1.819, 0.694, 22.618], [9.597, 7.691, 22.816], [6.944, 7.73, 20.451], [10.263, 6.262, 17.129], [2.949, 5.825, 20.868], [6.838, 0.681, 20.524], [5.51, 0.78, 18.982], [4.348, 7.694, 22.817], [9.929, 9.44, 24.63], [1.626, 0.67, 20.553], [0.45, 9.341, 20.809], [4.022, 5.764, 19.052], [2.402, 6.063, 17.551], [9.73, 0.702, 16.068], [3.296, 1.913, 12.576], [0.916, 5.224, 14.006], [6.066, 7.732, 14.668], [8.564, 7.72, 19.097], [9.405, 3.504, 14.758], [0.126, 4.086, 18.868], [1.237, 7.416, 16.959], [0.615, 7.989, 13.091], [3.931, 4.303, 15.858], [8.098, 3.936, 18.927], [5.304, 8.655, 12.344], [6.277, 3.347, 16.702], [4.601, 5.771, 14.95], [1.995, 6.373, 12.776], [6.805, 7.538, 16.922], [3.406, 7.718, 19.22], [7.389, 9.725, 13.491], [1.698, 3.736, 16.804], [9.894, 3.879, 12.326], [7.203, 4.944, 11.985], [9.348, 9.722, 17.114]]}, "structure_after_r2SCAN": {"cell_angstrom": [10.5, 10.5, 30.0], "elements": "Si Si O O O O Si Si O Si Si Si O O Si O O O O O Si Si Si O Si Si O O Si Si O Si O O O O O Si Si O O O O O O O O O O O Si O Si O O O Si O O O Si O O O O O O O O Si Si O O O O O O O O Hf Hf O Hf Hf O O Hf O O Hf Hf O O O Hf O O O O O O O Hf O O Hf Hf Hf Hf O O Hf Hf O O O Hf Hf O O O O O O Hf O O Hf Hf O O O O Hf O O Hf O O O Hf O Hf O Te O O O O O O Te O O O O Sr Te Te Te O O Sr O Te O", "tags": "0101000101110111110101010110000011101111000110111011010110100001100110101222221122222221122112121212111111122221122122211121221212122111112211111111111111111111111111", "positions_angstrom": [[0.085, 1.847, 6.44], [1.014, 8.184, 9.505], [5.733, 1.923, 9.103], [1.513, 2.989, 11.123], [9.48, 2.924, 5.809], [9.494, 8.159, 6.38], [8.336, 3.964, 6.436], [0.562, 9.314, 12.204], [6.788, 7.422, 6.15], [3.059, 3.176, 11.575], [6.884, 1.873, 10.271], [2.228, 1.233, 13.556], [6.843, 3.628, 5.861], [8.331, 5.645, 10.579], [5.816, 7.723, 11.066], [3.26, 4.537, 12.425], [5.777, 6.074, 11.409], [9.51, 9.79, 11.856], [8.656, 5.58, 6.331], [8.009, 1.297, 15.526], [0.212, 9.227, 6.731], [0.386, 4.127, 11.04], [4.4, 2.756, 8.708], [6.935, 3.28, 14.047], [8.275, 7.118, 6.812], [8.539, 7.153, 9.957], [1.408, 9.032, 10.818], [4.267, 8.167, 5.369], [3.259, 9.254, 6.119], [3.869, 7.798, 8.487], [1.657, 8.867, 6.008], [5.261, 3.991, 6.122], [3.135, 6.466, 14.503], [7.41, 8.039, 10.762], [1.26, 2.528, 13.974], [4.216, 2.88, 5.497], [1.301, 0.094, 12.884], [4.112, 0.091, 15.872], [5.944, 8.994, 13.815], [3.828, 3.227, 10.135], [1.594, 2.156, 5.891], [10.28, 0.24, 6.244], [2.362, 7.375, 8.915], [4.839, 7.95, 9.791], [2.775, 0.647, 14.961], [8.092, 7.309, 8.432], [8.392, 1.705, 9.68], [5.134, 10.166, 14.611], [6.754, 3.381, 10.992], [3.715, 9.208, 7.689], [8.212, 2.376, 14.269], [6.956, 0.607, 11.298], [5.203, 6.975, 6.048], [5.781, 8.735, 20.393], [8.313, 3.641, 8.016], [8.706, 1.449, 13.025], [8.148, 0.075, 12.343], [0.012, 2.103, 8.042], [10.126, 7.426, 9.96], [4.516, 6.73, 7.488], [3.172, 1.799, 6.168], [5.078, 5.465, 5.422], [3.427, 1.845, 7.779], [10.278, 1.556, 16.912], [10.039, 3.889, 9.741], [3.462, 0.288, 5.612], [4.916, 3.97, 7.734], [3.954, 9.27, 16.779], [4.409, 1.431, 16.769], [9.313, 2.744, 8.91], [0.173, 3.737, 13.753], [0.502, 9.185, 8.35], [8.297, 1.826, 20.749], [4.423, 3.574, 22.572], [1.947, 1.818, 24.33], [4.756, 5.323, 24.384], [10.005, 1.816, 24.385], [1.947, 5.321, 24.331], [8.308, 8.841, 20.706], [9.346, 5.073, 18.682], [3.313, 8.82, 22.857], [7.196, 8.822, 24.329], [5.901, 7.069, 23.959], [0.649, 3.566, 23.96], [4.423, 0.071, 22.573], [1.895, 7.071, 22.372], [0.648, 7.067, 23.959], [6.0, 7.449, 18.256], [0.904, 7.71, 18.326], [0.651, 0.067, 23.96], [8.564, 8.819, 22.857], [0.515, 1.864, 20.591], [5.355, 5.805, 16.356], [9.675, 0.068, 22.572], [4.322, 1.729, 19.08], [7.146, 7.067, 22.372], [3.018, 0.128, 18.824], [1.947, 8.819, 24.33], [0.316, 0.069, 18.858], [7.197, 5.322, 24.332], [7.661, 5.243, 17.256], [3.056, 8.903, 20.692], [6.855, 3.581, 20.235], [0.99, 5.598, 11.188], [2.932, 3.398, 18.759], [1.776, 7.154, 20.246], [1.548, 3.612, 20.253], [3.312, 5.323, 22.858], [5.898, 0.07, 23.96], [4.755, 8.82, 24.384], [7.193, 1.819, 24.329], [4.315, 8.985, 18.853], [9.61, 8.941, 19.043], [10.006, 5.317, 24.382], [1.896, 3.57, 22.374], [5.404, 3.519, 18.656], [8.562, 1.817, 22.858], [8.563, 5.318, 22.857], [4.753, 1.823, 24.385], [5.747, 5.472, 20.149], [8.306, 0.091, 18.823], [0.524, 5.512, 20.022], [9.673, 3.566, 22.573], [5.77, 1.842, 20.532], [3.313, 1.822, 22.857], [7.145, 0.069, 22.373], [3.05, 1.816, 20.741], [5.898, 3.571, 23.961], [9.612, 1.742, 19.118], [7.143, 3.571, 22.374], [8.275, 5.221, 20.584], [1.896, 0.072, 22.372], [9.674, 7.069, 22.57], [7.015, 7.117, 20.211], [10.36, 5.624, 16.905], [3.019, 5.221, 20.653], [6.91, 0.058, 20.278], [5.583, 0.115, 18.743], [4.424, 7.072, 22.571], [10.005, 8.817, 24.384], [1.685, 0.068, 20.323], [0.499, 8.722, 20.553], [4.09, 5.185, 18.908], [2.529, 5.463, 17.279], [9.689, 0.211, 15.799], [3.329, 1.842, 12.5], [0.919, 5.186, 13.945], [6.105, 7.601, 14.573], [8.6, 7.122, 18.79], [9.47, 3.357, 14.746], [0.21, 3.463, 18.646], [1.313, 6.772, 16.718], [0.657, 7.945, 13.086], [4.005, 3.818, 15.331], [8.167, 3.296, 18.684], [5.305, 8.61, 12.308], [6.328, 3.061, 16.545], [4.676, 5.343, 14.576], [2.027, 6.328, 12.746], [6.984, 6.918, 16.718], [3.44, 7.12, 18.972], [7.414, 9.646, 13.432], [1.94, 3.047, 16.6], [9.906, 3.835, 12.314], [7.227, 4.93, 11.961], [9.333, 9.217, 16.818]]}, "run_times": ["melt and quench of 2 cells with the learned potential PET-MAD, 64 runs (166 atoms): 2,461 to 4,590 s each on 4 vCPUs (AMD EPYC, Intel Xeon).", "r²SCAN relaxation, 128 runs (166 atoms): 135 to 1,340 s each on 16 vCPUs (AMD EPYC, Intel Xeon).", "HSE06 single point, 3 runs (166 atoms): 553 to 999 s each on 16 vCPUs (AMD EPYC, Intel Xeon)."]}